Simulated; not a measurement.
{"formula": "Tl2HgAuCl6", "space_group": "C2/m", "property": "Bader charges", "method": {"name": "r²SCAN+rVV10, with Bader's analysis of the density", "program": "our DFT code", "known_error": "In our tests on over 100 crystals, our DFT code's and VASP's mean charges of an element differed by 0.01 e in the median, and by about 0.3 e at most, in perchlorates, where our DFT code's match a calculation with all the electrons."}, "notes": ["Sites are numbered by element in the order of the structure's list, and are given only where an element's atoms differ by 0.05 e or more.", "A Bader charge is not an oxidation state: in a salt it's usually smaller, and in an alloy it also counts how the atoms share the space.", "Our own script averages the atoms' charges, and gives any maximum of the density on a bond between two like atoms of a non-metal or metalloid to those atoms.", "The values leave out spin–orbit coupling.", "The remaining notes are on the crystal's structure and ground state.", "Without a U, the gap in r²SCAN+rVV10 of a compound with moments on an open d shell can be several times too narrow.", "r²SCAN+rVV10 can choose the wrong magnetic order, or give one to a crystal that really has none."], "structure": {"cell": {"a": 11.563, "b": 6.943, "c": 8.02, "beta": 118.75}, "sites": [["Tl", "4i", 0.2168, 0, 0.7042], ["Hg", "2a", 0, 0, 0], ["Au", "2d", 0, 0.5, 0.5], ["Cl", "4i", 0.229, 0, 0.1222], ["Cl", "8j", 0.053, 0.2535, 0.3325]], "relaxed_in": "r²SCAN+rVV10", "starting_structure": "a calculated one from the Alexandria database"}, "values": {"mean_charges_e": {"Tl": 0.78, "Hg": 0.88, "Au": 0.69, "Cl": -0.52}, "charges_of_unlike_sites_e": {"Cl1": -0.48, "Cl2": -0.54}, "mean_basin_volumes_Å3": {"Tl": 31.4, "Hg": 22.7, "Au": 20.4, "Cl": 28.7}}, "ground_state": {"method": "r²SCAN+rVV10", "program": "our DFT code", "energy_above_hull_meV_per_atom": 45, "magnetic_order": "antiferromagnetic"}, "run_times": {"this_property": ["Our DFT code, r²SCAN+rVV10 single point with Bader charges (20 atoms, 72 k-points, spin-polarised): 28 s on 16 vCPUs (AMD EPYC)."]}}